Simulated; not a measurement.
{"material": "amorphous Zr₃₆Al₃₄Hf₃₀ oxide", "family": "amorphous high-κ oxides", "design": {"base": "Zr", "second": "Al", "second_percent": 34, "third": "Hf", "third_percent": 30, "fourth": null, "fourth_percent": 0, "nitrogen": 0}, "nominal_atomic_percent": {"Al": 12.01, "Hf": 10.6, "O": 64.66, "Zr": 12.72}, "method": "One cell of this glass, which learned potentials quenched from the melt and DFT then relaxed. One cell's values scatter about the glass's. Springs kept the hot anions from pairing. So fast a quench leaves more disorder than a real glass has, and the composition may really crystallise or unmix. VASP then calculated the cells in r²SCAN+rVV10 at one k-point, without spin. A cell counts as relaxed if no force is over 0.15 eV/Å. A learned potential proposes how the ions follow a strain or a field, and directions in which it slides are pinned. That can leave one cell's modulus a fifth too high. The moduli are Voigt's averages, an upper bound. Neighbours are counted within 1.32 times the cation's usual distance to its three nearest anions, and their means are over the cations. The mean bond length averages each kind of bond's median. The formation energy is from the elements' crystals and molecules, whose runs had their own cutoff and k-meshes, with no correction. The electrons' responses are plain r²SCAN's. The spectrum is of independent electrons on a finer mesh, with the empty bands raised by HSE06's shift. Tauc's line is fitted where α is 30,000 to 200,000 per cm, and no gap is given where it ends well below the cells' lowest transitions. The index is at 633 nm, from ε∞ in a finite field, with that spectrum's dispersion.", "check_against_measurements": {"summary": "Against measurements on dense films and bulk glasses of oxides and oxynitrides, this method's mean error, and its root-mean-square error in a change, were: density 1% low and 5% (45 cases); Young's modulus 18% low and 21% (29 cases); index 1% high and 3% (34 cases); dielectric constant κ 3% low and 37% (76 cases); Tauc gap 13% low and 23% (31 cases, and 1 with no value). Over amorphous materials of all sorts, they were 1% high and 2% for 50 bond lengths, and 1% high and 13% for 53 coordination numbers. No formation energy or thermal conductivity was compared.", "properties": {"density": {"bar": "met", "least_change_taken_as_resolved": "12%"}, "Young's modulus": {"bar": "missed, with an error in a change of 21% (23% among films), against a bar of 11% and 64% for predicting no change", "least_change_taken_as_resolved": "26%"}, "refractive index": {"bar": "missed, with an error in a change of 4.1% among films, against a bar of 3.5% and 19% for predicting no change", "least_change_taken_as_resolved": "7%"}, "dielectric constant κ": {"bar": "missed, with an error in a change of 37% (45% among films), against a bar of 15% and 90% for predicting no change", "least_change_taken_as_resolved": "57%"}, "Tauc gap": {"bar": "missed, with an error in a change of 23%, against a bar of 9% and 39% for predicting no change", "least_change_taken_as_resolved": "26%"}, "mean bond length": {"bar": "missed, with an error in a change of 2.7% among films, against a bar of 2% and 22% for predicting no change", "least_change_taken_as_resolved": "4%"}, "mean coordination number": {"bar": "missed, with an error in a change of 13% (15% among films), against a bar of 10% and 69% for predicting no change", "least_change_taken_as_resolved": "17%"}}}, "known_limit": "In the comparison with measurements, five of nine films with much La or Zr had a calculated κ of 1.6 to 1.8 times the measured one, though two of LaLuO₃ had a third too little. So a rise in κ that comes from adding either may not be real.", "atoms_in_the_cell": {"Al": 12, "Hf": 10, "O": 64, "Zr": 13}, "density_g_per_cm3": 6.094, "youngs_modulus_gpa": 136.311, "mean_coordination": 5.743, "mean_bond_length_angstrom": 2.036, "formation_energy_ev_per_atom": -3.543, "static_dielectric_constant": 17.966, "refractive_index": 2.011, "tauc_gap_ev": 5.436, "bulk_modulus_gpa": 126.277, "shear_modulus_gpa": 51.629, "electronic_dielectric_constant": 3.933, "hse06_gap_between_levels_at_gamma_ev": 5.097, "failures": [], "structure_from_the_learned_potential": {"cubic_cell_side_angstrom": 10.571, "positions_angstrom": {"Al": [[0.8, 3.4, 1.691], [2.936, 3.859, 10.529], [5.15, 9.91, 6.331], [7.255, 0.076, 3.105], [2.217, 3.121, 4.467], [6.174, 7.493, 6.013], [9.745, 3.782, 9.419], [1.96, 3.303, 7.649], [7.289, 1.27, 7.968], [7.54, 3.191, 3.446], [4.508, 9.92, 3.223], [2.135, 7.009, 5.796]], "Hf": [[6.417, 7.115, 2.338], [9.881, 8.251, 2.747], [9.213, 1.175, 0.265], [0.943, 6.411, 0.326], [10.007, 5.958, 7.344], [4.06, 5.621, 7.995], [4.606, 1.036, 9.006], [2.952, 6.501, 2.662], [3.409, 8.628, 8.687], [1.409, 0.7, 8.992]], "O": [[2.651, 7.005, 7.492], [8.465, 3.028, 10.515], [5.912, 4.851, 8.82], [0.243, 3.978, 7.851], [2.607, 5.387, 0.944], [2.893, 2.213, 8.894], [0.59, 9.93, 2.613], [3.393, 8.418, 2.517], [8.726, 4.447, 3.123], [4.64, 7.034, 9.199], [8.021, 8.356, 9.616], [0.786, 5.874, 5.857], [1.762, 1.399, 4.309], [2.261, 2.667, 1.064], [0.208, 10.394, 10.462], [6.374, 3.16, 2.09], [1.735, 8.61, 5.292], [8.291, 7.369, 2.12], [8.624, 5.079, 8.699], [0.203, 4.425, 0.273], [2.336, 7.955, 10.469], [4.816, 5.753, 2.529], [3.381, 10.399, 7.457], [5.623, 0.866, 3.203], [8.172, 1.564, 3.677], [4.065, 10.152, 4.927], [7.9, 0.408, 9.467], [9.596, 7.37, 4.52], [2.917, 10.405, 10.057], [8.555, 0.329, 6.998], [0.83, 6.697, 2.541], [5.342, 0.819, 0.408], [7.993, 0.045, 1.446], [10.291, 2.015, 1.855], [6.112, 9.121, 2.837], [2.652, 4.574, 8.904], [10.481, 0.073, 5.535], [6.192, 6.666, 4.449], [4.557, 3.393, 0.325], [6.852, 9.146, 5.737], [1.04, 9.508, 8.144], [4.751, 8.222, 6.776], [8.104, 2.779, 7.372], [5.771, 0.734, 7.2], [10.379, 8.046, 0.677], [7.035, 6.669, 7.316], [8.79, 9.779, 3.765], [5.917, 7.948, 0.547], [2.646, 3.675, 6.091], [6.643, 3.768, 4.897], [5.118, 5.116, 6.4], [3.8, 3.304, 3.597], [8.824, 5.121, 5.928], [10.325, 1.98, 9.2], [3.191, 6.163, 4.611], [10.137, 2.766, 4.974], [1.139, 4.099, 3.323], [1.293, 1.582, 7.106], [9.526, 7.98, 7.274], [6.146, 2.326, 8.992], [6.912, 5.618, 0.591], [5.213, 9.602, 9.133], [0.228, 6.748, 9.081], [3.355, 0.29, 2.182]], "Zr": [[2.089, 9.605, 1.238], [4.983, 4.832, 4.397], [4.472, 2.069, 1.988], [6.537, 3.716, 0.037], [6.597, 9.78, 0.104], [8.9, 9.231, 5.817], [7.131, 4.562, 6.957], [9.877, 1.943, 6.708], [10.011, 8.648, 9.273], [10.061, 5.282, 4.223], [2.096, 10.463, 5.753], [10.227, 1.009, 3.676], [6.711, 6.757, 9.518]]}}, "structure_relaxed_by_dft": {"cubic_cell_side_angstrom": 10.558, "positions_angstrom": {"Al": [[0.786, 3.399, 1.686], [2.925, 3.842, 10.512], [5.139, 9.901, 6.319], [7.246, 0.068, 3.115], [2.21, 3.121, 4.468], [6.161, 7.478, 6.003], [9.72, 3.778, 9.4], [1.95, 3.314, 7.637], [7.284, 1.261, 7.961], [7.531, 3.179, 3.449], [4.498, 9.897, 3.209], [2.126, 6.991, 5.787]], "Hf": [[6.414, 7.08, 2.318], [9.879, 8.238, 2.742], [9.205, 1.177, 0.265], [0.934, 6.393, 0.327], [9.973, 5.968, 7.341], [4.057, 5.592, 7.988], [4.605, 1.033, 8.991], [2.948, 6.498, 2.647], [3.42, 8.605, 8.673], [1.422, 0.712, 8.981]], "O": [[2.657, 6.993, 7.478], [8.454, 3.019, 10.499], [5.889, 4.838, 8.803], [0.233, 3.978, 7.841], [2.595, 5.362, 0.944], [2.9, 2.228, 8.88], [0.595, 9.924, 2.612], [3.398, 8.412, 2.509], [8.713, 4.432, 3.11], [4.635, 7.016, 9.181], [8.02, 8.342, 9.618], [0.779, 5.859, 5.864], [1.752, 1.403, 4.309], [2.232, 2.646, 1.043], [0.227, 10.394, 10.453], [6.371, 3.148, 2.092], [1.725, 8.592, 5.282], [8.292, 7.345, 2.121], [8.602, 5.077, 8.693], [0.185, 4.419, 0.273], [2.338, 7.937, 10.46], [4.804, 5.732, 2.516], [3.385, 10.385, 7.446], [5.617, 0.858, 3.207], [8.161, 1.555, 3.702], [4.05, 10.126, 4.917], [7.893, 0.401, 9.461], [9.59, 7.362, 4.523], [2.93, 10.399, 10.035], [8.544, 0.328, 6.996], [0.834, 6.685, 2.537], [5.343, 0.832, 0.408], [7.991, 0.054, 1.454], [10.262, 2.019, 1.858], [6.11, 9.106, 2.804], [2.621, 4.578, 8.903], [10.463, 0.079, 5.538], [6.184, 6.661, 4.43], [4.546, 3.394, 0.338], [6.834, 9.138, 5.716], [1.046, 9.513, 8.12], [4.752, 8.218, 6.784], [8.099, 2.774, 7.376], [5.768, 0.724, 7.196], [10.382, 8.053, 0.677], [7.041, 6.664, 7.303], [8.786, 9.762, 3.753], [5.913, 7.928, 0.538], [2.662, 3.692, 6.089], [6.627, 3.756, 4.894], [5.121, 5.154, 6.377], [3.784, 3.292, 3.593], [8.801, 5.112, 5.917], [10.305, 1.979, 9.177], [3.178, 6.155, 4.596], [10.134, 2.786, 4.977], [1.145, 4.093, 3.314], [1.308, 1.596, 7.096], [9.518, 7.983, 7.271], [6.144, 2.324, 8.978], [6.902, 5.611, 0.592], [5.215, 9.587, 9.134], [0.221, 6.743, 9.071], [3.345, 0.295, 2.18]], "Zr": [[2.085, 9.602, 1.222], [4.962, 4.82, 4.387], [4.464, 2.06, 1.989], [6.527, 3.707, 0.037], [6.59, 9.764, 0.125], [8.886, 9.215, 5.801], [7.116, 4.545, 6.936], [9.865, 1.941, 6.703], [9.998, 8.655, 9.259], [10.045, 5.263, 4.228], [2.09, 10.444, 5.749], [10.218, 1.003, 3.668], [6.705, 6.75, 9.495]]}}, "run_times": ["melt and quench on the learned potential PET-MAD-S 1.6 (with VASP's single points, to correct its pressure), 6 runs (99 to 102 atoms): 4,374 to 6,365 s each on 4 vCPUs (Intel Xeon).", "r²SCAN+rVV10 relaxation in VASP, 6 runs (99 to 102 atoms): 339 to 1,924 s each on 16 vCPUs (AMD EPYC, Intel Xeon).", "r²SCAN response to a field in VASP, 4 runs (99 to 102 atoms): 1,409 to 1,954 s each on 16 vCPUs (AMD EPYC).", "r²SCAN+rVV10 force constants in VASP, 4 runs (99 to 102 atoms): 483 to 690 s each on 16 vCPUs (AMD EPYC, Intel Xeon).", "r²SCAN+rVV10 elastic constants in VASP, 6 runs (99 to 102 atoms): 685 to 1,039 s each on 16 vCPUs (AMD EPYC, Intel Xeon).", "HSE06 levels in VASP, 4 runs (99 to 102 atoms): 132 to 243 s each on 16 vCPUs (AMD EPYC, Intel Xeon).", "r²SCAN optical spectrum in VASP, 4 runs (99 to 102 atoms): 640 to 1,505 s each on 16 vCPUs (AMD EPYC, Intel Xeon)."]}